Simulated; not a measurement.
{"formula": "ScAlSe3", "space_group": "Ama2", "property": "phonon spectrum", "method": {"name": "harmonic phonons by finite displacements in r²SCAN+rVV10", "program": "Our DFT code for the forces and phonopy 4.13 for the interpolation, with our own scripts for the force constants and sums", "known_error": "In our tests of r²SCAN, 11 of 136 crystals with a measured structure had an imaginary mode, and in 7 crystals whose lowest mode was at 20i to 73i cm⁻¹, VASP's lay within 9 cm⁻¹ of it."}, "notes": ["The force constants are from frozen waves at 6 distinct wavevectors, on a superlattice that is at least 7 Å across.", "The LO–TO splitting is from Born charges and ε∞ found by perturbation theory in our DFT code with r²SCAN.", "The optical frequencies at Γ are without the shift of the longitudinal modes.", "The zone's boundary is listed only where a wave doubles the cell.", "The dispersion's lines are in the reciprocal axes of the conventional cell, and run from Γ up to the wave that doubles the primitive cell. A point with * is interpolated, which is least sure for the lowest branches, and can make a real mode imaginary. At ζ = 0 the longitudinal modes have their shift for that direction. On a superlattice under 10 Å across, a low mode with * can be off by half or more, as one was in our test of HfVGe.", "A negative frequency is an imaginary one.", "Wavevectors q are in the reciprocal axes of the conventional cell. After ≡ comes the shortest equivalent one.", "The remaining notes are on the crystal's structure and ground state.", "The gap in r²SCAN+rVV10 is typically 20 to 30% too narrow, by our tests."], "caution": "Some of these results are doubtful; see the notes after them.", "values": {"has_imaginary_modes": true, "most_imaginary_frequency_cm-1": -12, "most_imaginary_at": "q = (0, 0, 1) ≡ (0, 1, 0)", "highest_frequency_cm-1": 434, "optical_frequencies_at_gamma_cm-1": [45, 51, 73, 81, 88, 97, 98, 113, 121, 122, 124, 155, 183, 187, 190, 203, 204, 218, 235, 265, 265, 317, 317, 344, 359, 401, 408], "highest_longitudinal_frequency_at_gamma_cm-1": 434, "frequencies_at_zone_boundary_cm-1": {"q = (0, 0, 1) ≡ (0, 1, 0)": [-12, 20, 27, 41, 54, 64, 81, 92, 95, 100, 115, 117, 121, 124, 154, 183, 189, 190, 203, 204, 217, 244, 264, 268, 316, 318, 359, 364, 400, 410], "q = (0, 1/2, 1/2)": [49, 54, 54, 56, 66, 74, 84, 87, 88, 89, 126, 126, 135, 136, 148, 150, 193, 193, 204, 204, 225, 225, 273, 281, 315, 316, 348, 351, 422, 431], "q = (1/2, 1/2, 1/2)": [69, 69, 77, 78, 91, 94, 102, 102, 112, 115, 134, 134, 146, 147, 170, 171, 191, 192, 208, 208, 217, 217, 262, 262, 313, 313, 370, 370, 400, 400], "q = (1/2, 0, 0)": [71, 71, 85, 85, 99, 99, 108, 108, 122, 122, 129, 129, 150, 150, 166, 166, 199, 199, 207, 207, 212, 212, 263, 263, 325, 325, 362, 362, 387, 387], "q = (1/2, 0, 1) ≡ (1/2, 1, 0)": [71, 71, 82, 82, 101, 101, 108, 108, 123, 123, 128, 128, 151, 151, 167, 167, 198, 198, 207, 207, 212, 212, 263, 263, 326, 326, 362, 362, 387, 387]}, "dispersion_cm-1": {"(ζ, 0, 0)": {"ζ = 0": [0, 0, 0, 46, 51, 73, 81, 88, 97, 98, 113, 122, 122, 124, 155, 183, 187, 190, 203, 218, 235, 250, 265, 265, 317, 344, 359, 359, 401, 408], "ζ = 1/4*": [48, 52, 67, 68, 78, 86, 92, 104, 108, 114, 131, 136, 138, 143, 152, 178, 183, 188, 211, 217, 233, 240, 255, 264, 327, 341, 348, 361, 392, 397], "ζ = 1/2": [71, 71, 85, 85, 99, 99, 108, 108, 122, 122, 129, 129, 150, 150, 166, 166, 199, 199, 207, 207, 212, 212, 263, 263, 325, 325, 362, 362, 387, 387]}, "(0, ζ, 0)": {"ζ = 0": [0, 0, 0, 46, 51, 73, 81, 88, 97, 98, 113, 121, 122, 124, 155, 183, 187, 190, 203, 204, 218, 244, 265, 267, 317, 317, 359, 364, 401, 408], "ζ = 1/2*": [-8, 13, 18, 43, 52, 69, 81, 91, 96, 99, 114, 120, 121, 124, 154, 183, 188, 190, 203, 204, 217, 244, 264, 267, 317, 318, 359, 364, 400, 409], "ζ = 1": [-12, 20, 27, 41, 54, 64, 81, 92, 95, 100, 115, 117, 121, 124, 154, 183, 189, 190, 203, 204, 217, 244, 264, 268, 316, 318, 359, 364, 400, 410]}, "(0, 0, ζ)": {"ζ = 0": [0, 0, 0, 46, 51, 73, 81, 88, 97, 98, 113, 121, 123, 124, 155, 187, 188, 190, 203, 204, 235, 241, 265, 291, 317, 317, 344, 359, 408, 434], "ζ = 1/2*": [49, 53, 54, 57, 66, 74, 84, 87, 88, 89, 126, 126, 134, 136, 148, 151, 192, 194, 204, 204, 225, 225, 274, 280, 315, 316, 348, 351, 422, 431], "ζ = 1": [-12, 20, 27, 41, 54, 64, 81, 92, 95, 100, 115, 117, 121, 124, 154, 183, 189, 190, 203, 204, 217, 244, 264, 268, 316, 318, 359, 364, 400, 410]}}, "density_of_states": {"bin_width_cm-1": 25, "percent_of_modes": [0, 2, 10, 12, 10, 11, 6, 7, 9, 4, 6, 0, 3, 5, 5, 3, 4, 0], "percent_imaginary": "<0.1"}, "mean_frequency_cm-1": null, "zero_point_energy_meV_per_atom": null, "vibrational_entropy_J_per_K_mol_atoms": null, "isochoric_heat_capacity_J_per_K_mol_atoms": null}, "structure": {"cell": {"a": 3.863, "b": 21.444, "c": 6.375}, "sites": [["Sc", "4b", 0.25, 0.1714, 0], ["Al", "4b", 0.25, 0.3751, 0.0724], ["Se", "4b", 0.25, 0.0747, 0.7225], ["Se", "4b", 0.25, 0.2754, 0.2504], ["Se", "4b", 0.25, 0.3865, 0.7064]], "relaxed_in": "r²SCAN+rVV10", "starting_structure": "a calculated one from the Alexandria database"}, "ground_state": {"method": "r²SCAN+rVV10", "program": "our DFT code", "energy_above_hull_meV_per_atom": 25, "magnetic_order": "none"}, "notes_on_the_results": {"notes": ["There are imaginary modes at 1 of the 6 wavevectors that were calculated. The lowest calculated mode is 12i cm⁻¹ at the zone-boundary point q = (0, 0, 1) ≡ (0, 1, 0). It has 77% of its kinetic energy on Se and 14% on Sc, and moves the atoms mostly along c. So the crystal would probably distort at 0 K, unless zero-point motion prevents it. Heat can make such a structure stable, which harmonic phonons can't show.", "The sums over the modes don't count as values, since they need every mode to be real. With every imaginary mode taken as a real one of the same size, the sums over the zone give a mean frequency of 188 cm⁻¹, a zero-point energy of 34.9 meV per atom, and at 298 K an entropy of 32.9 and a heat capacity of 22.9 J/(K·mol of atoms). The lowest gap in the spectrum runs from 291 to 313 cm⁻¹.", "The remaining notes are on the crystal's structure and ground state.", "The crystal lies 25 meV per atom above another structure of this formula, one built by analogy with a form of ScGaSe₃, in space group Pnma."]}, "run_times": {"this_property": ["Our DFT code, r²SCAN+rVV10 single point (10 atoms, 96 k-points): 19 s on 4 vCPUs (AMD EPYC).", "Our DFT code, r²SCAN+rVV10 single point, 81 runs: from 8 s (10 atoms, 96 k-points) to 33 s (20 atoms, 48 k-points) on 16 vCPUs (AMD EPYC), summing to 27 min.", "Our DFT code, r²SCAN DFPT permittivity and Born charges with their ground state (10 atoms, 60 k-points, further k-points of its own for the field's response): 31 s on 16 vCPUs (AMD EPYC).", "phonopy, phonon spectrum and thermal properties from given force constants (10 atoms): 4 s on 4 vCPUs (AMD EPYC).", "phonopy, phonon density of states from given force constants (10 atoms): 3 s on 4 vCPUs (AMD EPYC).", "phonopy, phonon dispersion from given force constants (10 atoms): 2 s on 4 vCPUs (AMD EPYC).", "Together these used 7.4 vCPU-hours."]}}